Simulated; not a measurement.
{"formula": "Sc2Zr8O19", "space_group": "P-4m2", "property": "elastic stiffness", "method": {"name": "r²SCAN, from the stresses under strains of about 1% with the atoms relaxed, at 0 K", "program": "dft", "known_error": "In our tests of r²SCAN on semiconductors and insulators without moments, the bulk modulus was typically 6% from the measured one (167 crystals), and the shear modulus 4%, mostly too high (57)."}, "notes": ["The constants are the independent ones, in Voigt's notation, with x along a and y in the plane of a and b.", "The first three moduli are a polycrystal's, as Hill's means of Reuss's and Voigt's bounds, and they give the sound speeds and the Debye temperature. The hydrostatic bulk modulus is a single crystal's, in the limit of zero pressure. The minimum conductivity is Cahill's estimate of what vibrations alone would carry in the same solid fully disordered, at high temperature, and isn't the crystal's.", "An elastically stable crystal can still have unstable vibrations.", "The remaining notes are on the crystal's structure and ground state.", "The gap in r²SCAN is typically 20 to 30% too narrow, by our tests."], "caution": "Some of these results are doubtful; see the notes after them.", "values": {"bulk_modulus_GPa": 206, "shear_modulus_GPa": 83.9, "young_modulus_GPa": 222, "poisson_ratio": 0.32, "elastically_stable": true, "elastic_constants_GPa": {"C11": 366, "C12": 226, "C13": 87.3, "C33": 348, "C44": 43.2, "C66": 182}, "density_g_per_cm3": 5.66, "hydrostatic_bulk_modulus_GPa": 203, "bulk_modulus_bounds_GPa": [203, 209], "shear_modulus_bounds_GPa": [68.8, 98.9], "universal_anisotropy_index": 2.2, "bulk_over_shear_modulus": 2.46, "young_moduli_along_x_y_z_GPa": [222, 222, 323], "linear_compressibilities_along_x_y_z_per_TPa": [1.37, 1.37, 2.18], "longitudinal_sound_speed_km_per_s": 7.49, "transverse_sound_speed_km_per_s": 3.85, "mean_sound_speed_km_per_s": 4.31, "debye_temperature_K": 571, "minimum_lattice_thermal_conductivity_W_per_m_K": 1.7}, "structure": {"cell": {"a": 3.597, "c": 25.477}, "sites": [["Sc", "2g", 0, 0.5, 0.4479], ["Zr", "2g", 0, 0.5, 0.05], ["Zr", "2g", 0, 0.5, 0.2519], ["Zr", "2g", 0, 0.5, 0.6458], ["Zr", "2g", 0, 0.5, 0.8495], ["O", "1a", 0, 0, 0], ["O", "1b", 0.5, 0.5, 0], ["O", "1c", 0.5, 0.5, 0.5], ["O", "2e", 0, 0, 0.1048], ["O", "2e", 0, 0, 0.2091], ["O", "2e", 0, 0, 0.313], ["O", "2e", 0, 0, 0.4172], ["O", "2f", 0.5, 0.5, 0.0962], ["O", "2f", 0.5, 0.5, 0.1939], ["O", "2f", 0.5, 0.5, 0.2934], ["O", "2f", 0.5, 0.5, 0.3942]], "relaxed_in": "r²SCAN", "starting_structure": "a calculated one from the Alexandria database"}, "ground_state": {"method": "r²SCAN", "program": "dft", "energy_above_hull_meV_per_atom": 77, "magnetic_order": "none"}, "notes_on_the_results": {"notes": ["The crystal is so anisotropic that its polycrystal's shear modulus, and what follows from that, is only a rough guide."]}, "run_times": {"this_property": ["r²SCAN relaxation in a fixed cell for the elastic constants, 5 runs (29 atoms, 64 k-points): from 25 s (4 steps) to 81 s (10 steps) on 16 vCPUs (AMD EPYC), summing to 4.6 min."]}}